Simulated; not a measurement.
{"formula": "Ga2O3", "space_group": "C2/m", "property": "a dopant's or impurity's charge states, levels and formation energy", "of": {"defect": "C on Ga's site", "site": ["Ga", "4i", 0.0905, 0, 0.2948]}, "series": ["Guests on Ga's site in Ga2O3 (C2/m)", "C on Ga's site in different crystals"], "results": {"r²SCAN": {"method": {"name": "r²SCAN supercell at one k-point, searched from several starting structures in PBEsol, corrected for its size, and set against HSE06's band edges, with the energies of the states that are stable or nearly so from a larger supercell of 160 atoms", "program": "VASP 6.6.1 for the supercells and the alignment of the band edges, and our DFT code for the host's permittivities, gap in HSE06 and competing phases, with our own scripts for the search, the relaxations and the size correction", "known_error": "As it's run here, 16 levels of single donors were 0.12 eV from measured ones on average, or 39% of their mean depth. It gave no value for 4 more, which may be the harder ones. The tests of the method as it's run here weren't blind: the calculation, and our rules for which values count, were refined after results on those cases had been seen, though nothing was fitted to them. With earlier builds and no larger supercell, a blind test missed our pass mark on 20 donors, whose depths were 0.15 eV from measured ones on average (75% of the mean depth). Formation energies were checked only for 8 interstitial 3d metals in Si, and were 0.43 eV (16%) from measured ones on average, and mostly too low.", "formation_energies": "They are VASP's, all lowered by 0.09 eV, which is our DFT code's difference from it on single points at a charge of +1, each with its own elements. That is because VASP's PAW files here are lighter."}, "values": {"host_band_gap_in_HSE06_eV": 4.2, "stable_charges": [1, 0], "transition_levels": [{"charges": "+1/0", "rests_on": "a hydrogen-like model with r²SCAN's band mass", "above_valence_band_eV": 4.17, "below_conduction_band_eV": 0.03, "kind": "shallow donor"}], "formation_energy_with_fermi_level_at_valence_band_top_eV": {"+1": -1.07, "0": 3.1, "-1": 7.94}, "formation_energy_with_fermi_level_in_mid_gap_eV": 1.03, "growth_for_these_energies": {"favours_the_defect": "most", "chemical_potentials_from_elements_at_0_K_eV": {"C": 0.0, "Ga": -2.15}, "in_equilibrium_with": ["elemental C", "solid CO₂ from the Materials Project"]}}, "bader_charges": {"method": "Bader's partition of r²SCAN's density in our DFT code, on VASP's structures and spins, in units of e. They are usually much smaller than formal charges.", "by_the_cell's_charge": {"+1": {"guest": 2.34, "atom_that_it_replaces": 1.95, "nearest_neighbours": [{"element": "O", "count": 3, "mean_charge": -1.27, "in_the_perfect_crystal": -1.33}]}}}, "second_code": {"method": "Our DFT code repeated the stable states in r²SCAN as single points on VASP's structures and spins, with its own PAW files and its own energies of the elements. It then searched each for a lower electronic state, with the spin free and the atoms held. The structures, the band edges, any change in a larger supercell and any hydrogen-like estimate are taken from the first calculation, so those aren't checked.", "formation_energy_from_the_elements_in_mid_gap": {"VASP_eV": 3.27, "dft_eV": 3.18, "difference_as_percent": -2.8}, "search_by_charge": {"+1": "It found no state more than 0.05 eV lower."}}}, "HSE06": {"method": {"name": "HSE06 supercell at one k-point, with the atoms relaxed from where r²SCAN left them after a search in PBEsol, and corrected for its size, with r²SCAN's changes of energy in a larger supercell of 160 atoms", "program": "Our DFT code, after the semilocal runs in VASP 6.6.1, with our own scripts for the search, the relaxations and the size correction", "known_error": "As it's run here, 19 levels of single donors were 0.10 eV from measured ones on average, or 32% of their mean depth. It gave no value for 1 more, which may be the harder ones. The tests of the method as it's run here weren't blind: the calculation, and our rules for which values count, were refined after results on those cases had been seen, though nothing was fitted to them. With an earlier build of VASP, no larger supercell and the atoms held, a blind test missed our pass mark on 20 donors, whose depths were 0.13 eV from measured ones on average (59% of the mean depth)."}, "values": {"host_band_gap_eV": 4.21, "stable_charges": [1, 0], "transition_levels": [{"charges": "+1/0", "rests_on": "a hydrogen-like model with r²SCAN's band mass", "above_valence_band_eV": 4.17, "below_conduction_band_eV": 0.03, "kind": "shallow donor"}]}}, "DD-RSH-CAM": {"method": {"name": "DD-RSH-CAM supercell at one k-point, with the atoms relaxed from where r²SCAN left them after a search in PBEsol, and corrected for its size, with r²SCAN's changes of energy in a larger supercell of 160 atoms", "program": "Our DFT code, after the semilocal runs in VASP 6.6.1, with our own scripts for the search, the relaxations and the size correction", "known_error": "As it's run here, 20 levels of single donors were 0.15 eV from measured ones on average, or 50% of their mean depth, and mostly too deep. The tests of the method as it's run here weren't blind: the calculation, and our rules for which values count, were refined after results on those cases had been seen, though nothing was fitted to them. With an earlier build of VASP, no larger supercell and the atoms held, a blind test missed our pass mark on 17 donors, whose depths were 0.19 eV from measured ones on average (79% of the mean depth)."}, "values": {"host_band_gap_eV": 5.72, "stable_charges": [1, 0], "transition_levels": [{"charges": "+1/0", "rests_on": "a hydrogen-like model with r²SCAN's band mass", "above_valence_band_eV": 5.69, "below_conduction_band_eV": 0.03, "kind": "shallow donor"}]}}}, "agreement": "The functionals r²SCAN, HSE06 and DD-RSH-CAM agree that this defect can turn positive (a donor level), and that it is stable at a charge of +1 and 0. A level counts here however deep it is, and needn't dope the crystal. The one level that can be compared is (+1/0): r²SCAN, HSE06 and DD-RSH-CAM make it shallow by the same hydrogen-like model, and differ by under 1% of the gap. These results aren't independent: the hybrids start from r²SCAN's structures and spins, or from each other's, and try no other charge, and r²SCAN takes HSE06's band edges.", "formation_energy_from_the_elements_in_mid_gap": {"about": "The guest comes from its element at 0 K, and any atom that it replaces returns to its own, so no compound limits their chemical potentials. The Fermi level is in the middle of HSE06's gap, and each method has its own lowest charge there. The elements have r²SCAN's structures and magnetic orders in each method, but for weak moments and moves worth under 0.05 eV, and any change that r²SCAN found in a larger supercell is added in each. Unless it's noted otherwise, the r²SCAN and rev-vdW-DF2 values are VASP's, shifted by our DFT code's difference from it on single points in r²SCAN. The HSE06 value comes from the same code and supercells as its levels, with no dispersion forces. The rev-vdW-DF2 value comes from single points in VASP on r²SCAN's structures and spins, at each charge within 0.5 eV of the lowest in r²SCAN. HSE06's and rev-vdW-DF2's formation energies haven't been checked against measurements.", "r²SCAN": {"program": "VASP, shifted towards our DFT code", "charge": 1, "energy_eV": 3.18}, "HSE06": {"program": "our DFT code", "charge": 1, "energy_eV": 2.83, "by_charge_with_fermi_level_at_valence_band_top_eV": {"+1": 0.73}}, "rev-vdW-DF2": {"program": "VASP, shifted towards our DFT code", "charge": 1, "energy_eV": 2.72}, "agreement": {"on_the_sign": "they agree", "spread_eV": 0.46, "spread_as_percent_of_the_mean_size": 16}}, "explaining_quantities": {"about": "These are for the first supercell, and the charges that came out stable, except those whose energy is only an estimate. Each functional relaxes from the last one's structure, and stops once it's predicted to gain under 8 meV more (16 in r²SCAN, after its first step), so distances may be a few hundredths of an Å off its own minimum, or still the last one's. One k-point can split bonds that should be equal, by as much as 6% for a soft centre in a narrow gap, and so a splitting of that size doesn't show a real distortion. A guest's move off its site may be false too. Orbitals are Kohn–Sham ones at the supercell's one k-point, which misses the band edges, and count from that functional's own valence-band top with no correction for the cell's charge, so they aren't transition levels. The nearest atoms needn't all be bonded.", "host_band_edges_on_r²SCAN's_structure_with_the_mean_potentials_aligned": {"r²SCAN": {"valence_band_top_eV": 0.0, "conduction_band_bottom_eV": 3.0}, "HSE06": {"valence_band_top_eV": -0.86, "conduction_band_bottom_eV": 3.34}}, "host_static_permittivity_in_r²SCAN_principal_values": [10.1, 10.5, 12.4], "r²SCAN": {"moments_and_shares": "within VASP's atomic spheres", "nearest_atoms_of_the_replaced_atom_Å": {"O": [1.84, 1.84, 1.84, 1.87]}, "by_charge": {"+1": {"nearest_atoms_Å": {"O": [1.27, 1.32, 1.32, 2.55]}, "guest_off_its_site_Å": 0.54, "largest_move_of_a_host_atom_Å": 0.47, "the_cell's_moment_μB": 0, "highest_filled_orbital": {"eV": 0.17, "percent_on_the_guest": 0}, "lowest_empty_orbital": {"eV": 3.79, "percent_on_the_guest": 1}}}}, "HSE06": {"moments_and_shares": "Hirshfeld's and Voronoi's, in our DFT code", "nearest_atoms_of_the_replaced_atom_Å": {"O": [1.83, 1.84, 1.84, 1.87]}, "by_charge": {"+1": {"nearest_atoms_Å": {"O": [1.27, 1.31, 1.31, 2.59]}, "guest_off_its_site_Å": 0.55, "largest_move_of_a_host_atom_Å": 0.49, "the_cell's_moment_μB": 0, "highest_filled_orbital": {"eV": 0.22, "percent_on_the_guest": 1}, "lowest_empty_orbital": {"eV": 5.02, "percent_on_the_guest": 1}}}}, "DD-RSH-CAM": {"moments_and_shares": "Hirshfeld's and Voronoi's, in our DFT code", "nearest_atoms_of_the_replaced_atom_Å": {"O": [1.83, 1.83, 1.83, 1.87]}, "by_charge": {"+1": {"nearest_atoms_Å": {"O": [1.26, 1.29, 1.29, 2.65]}, "guest_off_its_site_Å": 0.55, "largest_move_of_a_host_atom_Å": 0.51, "the_cell's_moment_μB": 0, "highest_filled_orbital": {"eV": 0.29, "percent_on_the_guest": 1}, "lowest_empty_orbital": {"eV": 6.59, "percent_on_the_guest": 1}}}}}, "structure": {"host": {"relaxed_in": "r²SCAN", "relaxed_by": "our DFT code", "cell": {"a": 12.256, "b": 3.04, "c": 5.809, "beta": 103.81}, "sites": [["Ga", "4i", 0.0905, 0, 0.2948], ["Ga", "4i", 0.3413, 0, 0.1856], ["O", "4i", 0.1642, 0, 0.6091], ["O", "4i", 0.1733, 0, 0.0635], ["O", "4i", 0.4963, 0, 0.7562]], "starting_structure": "a measured one from the Crystallography Open Database"}, "defect_in_r²SCAN": {"supercell_vectors_Å": [[7.517, 1.52, -5.638], [-6.128, 7.599, -0.002], [4.74, 7.599, 5.643]], "the_16_nearest_atoms_from_the_guest_by_charge_Å": {"+1": [["O", 0.67, 0.0, 1.08], ["O", -0.42, 1.13, -0.53], ["O", -0.43, -1.13, -0.53], ["O", 1.81, -0.01, -1.79], ["O", -2.89, 0.01, 0.14], ["Ga", 0.48, 2.89, -0.34], ["Ga", 0.47, -2.89, -0.36], ["O", -1.39, -1.5, 2.18], ["O", -1.39, 1.52, 2.18], ["Ga", -2.43, 0.01, 1.93], ["Ga", 0.45, -1.59, 2.63], ["Ga", 0.45, 1.61, 2.66], ["Ga", -2.63, -1.47, -1.04], ["Ga", -2.64, 1.49, -1.05], ["O", -2.39, 0.01, -2.41], ["O", 0.85, -3.02, 1.41]]}}}, "notes": {"on all the methods": ["Charges from +1 to −1 were calculated, in a supercell of 80 atoms whose images lie 9.5 Å apart. There, at one mean-value k-point, away from Γ, VASP relaxed 45 defect structures with PBEsol, and then, with r²SCAN, the best at each charge that the defect held. A relaxation stops, often at its first step in the second functional, once it is predicted to gain under 4 meV more in the first or 8 meV in the second (16 after its first step), and that gain is counted. One that runs out of steps may have up to 50 meV left. The size correction (after Kumagai and Oba) uses a static permittivity of 10.1 to 12.5 by axis. Of the structures in PBEsol, 12 began from random distortions on the reported site, at a charge of +1. Where PBEsol left other forms near the best there, the lowest few were relaxed in r²SCAN too. Last, one in PBEsol began from the best structure of a nearby charge. That stage found no clearly lower state that is counted. Each of two sites of Ga had its own search through the charges. The numbers here are for the site Ga1, on which the defect costs least in r²SCAN, to within 0.05 eV, at a charge of +1.", "The levels on the other site are only for information, and are from r²SCAN's energies in the first supercell, counted from HSE06's valence-band top. On Ga2 it costs 1.58 eV more in mid-gap, and has (+1/0) at 3.52 eV.", "Only the nearest neighbours are listed, so longer bonds may be left out.", "An element's sites are numbered in the order in which the structure lists them.", "Every value leaves out spin–orbit coupling, which in r²SCAN hardly changes the host's gap.", "The host was relaxed with its symmetry kept. On a coarser k-mesh that both codes took, VASP's gap with the supercell's PAW files differs from our DFT code's in HSE06 by −0.022 eV (−0.5%), and in DD-RSH-CAM by −0.020 eV (−0.4%).", "DD-RSH-CAM's share of exact exchange comes from the electronic permittivity in r²SCAN, and wasn't made self-consistent. Fitted to the screening in the random-phase approximation on r²SCAN's bands, its inverse range is 1.48 Å⁻¹.", "The search can still miss a lower structure. In 91 settled defects of a random sample, twelve further random starting structures at each charge that they held lowered the least energy at some Fermi level by over 0.1 eV in 11, in r²SCAN's first supercell. The median of those falls was 0.4 eV (17% of the gap), and the largest 1.9 eV. Counting unstable charges too, 27 of 424 states fell by over 0.1 eV. This record's values include no such further random structures.", "To scale any error here, 0.1 eV is 2.4% of this crystal's gap in HSE06. The tests and other runs of ours that the methods' notes cite mostly used earlier builds of the programs."], "on r²SCAN": ["Aligned by the mean electrostatic potential, HSE06's valence-band top lies 0.86 eV below r²SCAN's, and its conduction-band bottom 0.34 eV above r²SCAN's, whose gap is 3.00 eV with the supercell's settings. Unless it is said below, a deep level stays put while those edges move, so its depth changes by that edge's shift.", "With r²SCAN, VASP also relaxed the states that are stable or nearly so in a larger supercell, of 160 atoms whose images lie 12.2 Å apart, and corrected them likewise. That changed their energies by +0.11 eV at +1. The results include those changes, while the structures are the first cell's. Any other charge takes the change of the nearest one that was repeated. Counting from the valence-band top, the first cell alone gave (+1/0) shallow, about 0.03 eV from the conduction-band bottom by a hydrogen-like model. A still larger cell might move the formation energy by up to as much again, either way.", "The level (+1/0) is shallow: no deeper state of its electron was found by a search that began in PBEsol, and a hydrogen-like model with a calculated band mass of 0.26 free-electron masses binds it by roughly 0.03 eV. No negative state was found to be stable in the gap (though the crossing (+1/−1) lies only 0.31 eV inside the conduction band).", "At a charge of +1, it has 3 O at 1.27 to 1.32 Å, where Ga had 4 O at 1.83 to 1.87 Å (of which 1 O is now 2.55 Å away), and lies 0.5 Å off the site.", "At a charge of −1 it or the atoms near it can rearrange, but the best such structure that was found misses being stable by 0.65 eV where it comes nearest: it has 3 O at 1.39 to 1.49 Å, where Ga had 4 O at 1.83 to 1.87 Å (of which 1 O is now 3.31 Å away), and lies 1.3 Å off the site.", "O₂ is taken as no richer than at 1000 K and 1 bar, and all else is at 0 K. With the Fermi level less than 1.07 eV above the valence-band top its energy is below zero, so it would form until it had pushed the Fermi level back.", "HSE06 often makes so wide a gap too narrow, by a few tenths of an eV or, in the widest, by over 2 eV, so levels may lie further from one edge or both than is given, and one just inside the true gap may be missed. The edges' error also passes into the formation energies of charged states, and of those with a shallow or localised carrier.", "The chemical potentials rest on energies at 0 K in r²SCAN, by our DFT code, of the elements, the host and any competing phases, each relaxed within its symmetry and searched for lower magnetic states in small cells. Those phases were picked from lists of known and predicted crystals by earlier calculations and learned potentials' estimates, so one may have been missed. Unmeasured cells that seem to be only the host with a little of the guest weren't counted.", "The potentials depend on a compound that is made of molecules, and is counted as a solid at 0 K. If it's a gas in a real growth, the defect's cost could differ by an eV or more."], "on HSE06": ["Our DFT code then relaxed the perfect cell and three of the defect's structures in HSE06, on the same lattice. The perfect cell's atoms moved by up to 0.02 Å, which gained 0.04 eV, and the defect's structures were given the same moves beforehand. The valence-band top and the gap of 4.21 eV are HSE06's by our DFT code for the crystal's own cell, whose atoms were relaxed likewise, but on a k-mesh and with its symmetry kept. That widened the gap by 0.01 eV.", "At each structure's end our DFT code searched for a lower electronic state, with the net spin free. The atoms were held in that search, so it can miss a state that is lower only once they have moved. For the states that count it found none more than 0.03 eV lower.", "With r²SCAN, VASP also relaxed the states that are stable or nearly so in a larger supercell, of 160 atoms whose images lie 12.2 Å apart, and corrected them likewise. That changed their energies by +0.11 eV at +1. HSE06 wasn't run in that cell, and its energies at those charges are given the same changes. Any other charge takes the change of the nearest one that was repeated.", "As the Fermi level rises through the gap, the defect's charge goes from +1 to 0. (+1/0) is shallow: no deeper state of its electron was found, and a hydrogen-like model with a calculated band mass of 0.26 free-electron masses binds it by roughly 0.03 eV. No negative state was found to be stable in the gap.", "Counting from the valence-band top, the study from r²SCAN's energies, in HSE06's gap of 4.20 eV on r²SCAN's structure, has (+1/0) shallow, about 0.03 eV from the conduction-band bottom by a hydrogen-like model.", "At a charge of +1, it has 3 O at 1.27 to 1.31 Å, where Ga had 4 O at 1.83 to 1.86 Å (of which 1 O is now 2.59 Å away), and lies 0.6 Å off the site.", "In HSE06 some of the charge is in a band at a charge of 0, so that state is left out.", "The defect's own relaxation in HSE06 gained 0.04 eV at +1 and 0.03 eV at −1.", "These further numbers aren't settled. A state at a charge of 0 isn't counted, since some of the charge is in a band. If it is counted, then by HSE06's own states, at +1, 0 and −1, (+1/0) lies 0.54 eV inside the conduction band. The energy of so spread an electron depends on the cell. At its one k-point, the perfect crystal's lowest empty level lies 0.87 eV above the conduction-band bottom, and the electron gains up to 0.16 eV by exchange with itself.", "A shallow level's depth isn't the hybrid's own, since the model takes the mass and permittivity that the study in r²SCAN used. HSE06 often makes so wide a gap too narrow, by a few tenths of an eV or, in the widest, by over 2 eV, so levels may lie further from one edge or both than is given, and one just inside the true gap may be missed."], "on DD-RSH-CAM": ["Our DFT code then relaxed the perfect cell and three of the defect's structures in DD-RSH-CAM, on the same lattice. The perfect cell's atoms moved by up to 0.06 Å, which gained 0.19 eV, and the defect's structures were given the same moves beforehand. The valence-band top and the gap of 5.72 eV are DD-RSH-CAM's by our DFT code for the crystal's own cell, whose atoms were relaxed likewise, but on a k-mesh and with its symmetry kept. That widened the gap by 0.04 eV. DD-RSH-CAM's share of exact exchange falls from 100% at short range to 26% at long range, which is the inverse of the crystal's electronic permittivity, and is half way between at 0.3 Å.", "At each structure's end our DFT code searched for a lower electronic state, with the net spin free. The atoms were held in that search, so it can miss a state that is lower only once they have moved. For the states that count it found none more than 0.03 eV lower.", "With r²SCAN, VASP also relaxed the states that are stable or nearly so in a larger supercell, of 160 atoms whose images lie 12.2 Å apart, and corrected them likewise. That changed their energies by +0.11 eV at +1. DD-RSH-CAM wasn't run in that cell, and its energies at those charges are given the same changes. Any other charge takes the change of the nearest one that was repeated.", "As the Fermi level rises through the gap, the defect's charge goes from +1 to 0. (+1/0) is shallow: no deeper state of its electron was found, and a hydrogen-like model with a calculated band mass of 0.26 free-electron masses binds it by roughly 0.03 eV. No negative state was found to be stable in the gap (though the crossing (+1/−1) lies only 0.26 eV inside the conduction band).", "Counting from the valence-band top, the study from r²SCAN's energies, in HSE06's gap of 4.2 eV, has (+1/0) shallow, about 0.03 eV from the conduction-band bottom by a hydrogen-like model.", "At a charge of +1, it has 3 O at 1.26 to 1.29 Å, where Ga had 4 O at 1.83 to 1.86 Å (of which 1 O is now 2.65 Å away), and lies 0.6 Å off the site.", "At a charge of −1 it can rearrange, but the best such structure that was found misses being stable by 0.56 eV where it comes nearest: it has 3 O at 1.36 to 1.49 Å, where Ga had 4 O at 1.83 to 1.86 Å (of which 1 O is now 3.39 Å away), and lies 1.3 Å off the site.", "In DD-RSH-CAM some of the charge is in a band at a charge of 0, so that state is left out.", "The defect's own relaxation in DD-RSH-CAM gained 0.11 eV at +1 and 0.09 eV at −1.", "These further numbers aren't settled. A state at a charge of 0 isn't counted, since some of the charge is in a band. If it is counted, then by DD-RSH-CAM's own states, at +1, 0 and −1, (+1/0) lies 0.22 eV inside the conduction band. The energy of so spread an electron depends on the cell. At its one k-point, the perfect crystal's lowest empty level lies 0.91 eV above the conduction-band bottom, and the electron gains up to 0.50 eV by exchange with itself.", "A shallow level's depth isn't the hybrid's own, since the model takes the mass and permittivity that the study in r²SCAN used. In our tests on oxides of Zn, Cd or main-group metals, DD-RSH-CAM's gap was usually wider than the measured one, in nine of them by 0.7 eV on average. So this gap may be too wide, and levels may lie nearer one edge or both than is given."]}, "run_times": ["HSE06 single point, with a search for lower states, in our DFT code (80 atoms): 13 s on one H100.", "HSE06 relaxation, with a search for lower states, in our DFT code, 4 runs (80 atoms): 15 to 20 s each on one H100.", "HSE06 band edges of the host in our DFT code (10 atoms): 18 s on 16 vCPUs (AMD EPYC).", "HSE06 relaxation of the host's own cell in our DFT code (10 atoms): 97 s on 8 vCPUs (Intel Xeon).", "HSE06 band edges of the host in our DFT code (10 atoms): 29 s on 8 vCPUs (AMD EPYC).", "DD-RSH-CAM single point, with a search for lower states, in our DFT code (80 atoms): 28 s on one H100.", "DD-RSH-CAM relaxation, with a search for lower states, in our DFT code (80 atoms): 19 s on one H200.", "DD-RSH-CAM band edges of the host in our DFT code (10 atoms): 24 s on 16 vCPUs (AMD EPYC).", "DD-RSH-CAM relaxation of the host's own cell in our DFT code (10 atoms): 240 s on 8 vCPUs (Intel Xeon).", "DD-RSH-CAM band edges of the host in our DFT code (10 atoms): 210 s on 8 vCPUs (Intel Xeon).", "DD-RSH-CAM relaxation, with a search for lower states, in our DFT code, 3 runs (80 atoms): 24 to 44 s each on one H100.", "HSE06 single point of a reference in our DFT code, 2 runs (4 atoms): 24 to 37 s each on 8 vCPUs (AMD EPYC).", "r²SCAN single point, with a search for lower states, in our DFT code, 2 runs (80 atoms): 33 to 65 s each on 8 vCPUs (AMD EPYC).", "r²SCAN single point of a reference in our DFT code, 2 runs (4 atoms): 4 s each on 8 vCPUs (AMD EPYC)."]}